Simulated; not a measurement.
{"formula": "La3RhGa3Ge2", "space_group": "P-62m", "property": "Bader charges", "method": {"name": "r²SCAN, with Bader's analysis of the density", "program": "our DFT code", "known_error": "In our tests on over 100 crystals, our DFT code's and VASP's mean charges of an element differed by 0.01 e in the median, and by about 0.3 e at most, in perchlorates, where our DFT code's match a calculation with all the electrons."}, "notes": ["A Bader charge is not an oxidation state: in a salt it's usually smaller, and in an alloy it also counts how the atoms share the space.", "Our own script averages the atoms' charges, and gives any maximum of the density on a bond between two like atoms of a non-metal or metalloid to those atoms.", "Electrons between the atoms, as in an electride, count as an atom's unless the density has a maximum there."], "values": {"mean_charges_e": {"La": 1.4, "Rh": -1.12, "Ga": -0.14, "Ge": -1.33}, "mean_basin_volumes_Å3": {"La": 22.5, "Rh": 22.2, "Ga": 19.6, "Ge": 27.0}}, "structure": {"cell": {"a": 7.305, "c": 4.381}, "sites": [["La", "3f", 0.4046, 0, 0], ["Rh", "1a", 0, 0, 0], ["Ga", "3g", 0.7801, 0, 0.5], ["Ge", "2d", "1/3", "2/3", 0.5]], "relaxed_in": "r²SCAN", "starting_structure": "a calculated one from the Alexandria database"}, "ground_state": {"method": "r²SCAN", "program": "our DFT code", "energy_above_hull_meV_per_atom": 59, "magnetic_order": "none"}, "run_times": {"this_property": ["Our DFT code, r²SCAN single point with Bader charges (9 atoms, 539 k-points): 33 s on 4 vCPUs (AMD EPYC)."]}}